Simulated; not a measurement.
{"formula": "Sr3Mg7Ag4", "space_group": "C2/m", "property": "electric field gradients and quadrupole couplings", "method": {"name": "r²SCAN", "program": "dft", "known_error": "In our tests on 74 crystals, 83 quadrupole couplings of various elements lay typically 10% from the measured ones, and within 25% four times in five, though small ones can be far off."}, "notes": ["The gradients are for atoms at rest. Vzz is the tensor's principal value of largest size. A coupling is the size of eQVzz/h, for the isotope's tabulated quadrupole moment Q (Stone, IAEA, INDC(NDS)-0833, 2021). A site's number counts its element's sites in the structure's order."], "caution": "Some of these results are doubtful; see the notes after them.", "values": {"sites": {"Sr1": {"Vzz_1e21_V_per_m2": -2.31, "asymmetry": 0.5, "isotope": "87Sr", "quadrupole_coupling_size_MHz": 17.0, "highest_NQR_line_MHz": 2.78}, "Sr2": {"Vzz_1e21_V_per_m2": 4.06, "asymmetry": 0.66, "isotope": "87Sr", "quadrupole_coupling_size_MHz": 30.0, "highest_NQR_line_MHz": 4.81}, "Mg1": {"Vzz_1e21_V_per_m2": -0.95, "asymmetry": 0.06, "Vzz_axis": "towards a neighbouring Ag", "isotope": "25Mg", "quadrupole_coupling_size_MHz": 4.59, "highest_NQR_line_MHz": 1.38}, "Mg2": {"Vzz_1e21_V_per_m2": 0.62, "asymmetry": 0.56, "Vzz_axis": "at 74° to its shortest bond (to Ag)", "isotope": "25Mg", "quadrupole_coupling_size_MHz": 2.97, "highest_NQR_line_MHz": 0.847}, "Mg3": {"Vzz_1e21_V_per_m2": -0.59, "asymmetry": 0.06, "Vzz_axis": "at 54° to its shortest bond (to Ag)", "isotope": "25Mg", "quadrupole_coupling_size_MHz": 2.85, "highest_NQR_line_MHz": 0.854}, "Mg4": {"Vzz_1e21_V_per_m2": -0.69, "asymmetry": 0.86, "Vzz_axis": "at 33° to its shortest bond (to Ag)", "isotope": "25Mg", "quadrupole_coupling_size_MHz": 3.34, "highest_NQR_line_MHz": 0.905}, "Ag1": {"Vzz_1e21_V_per_m2": 6.86, "asymmetry": 0.18}, "Ag2": {"Vzz_1e21_V_per_m2": -4.84, "asymmetry": 0.1}}}, "structure": {"cell": {"a": 17.304, "b": 4.637, "c": 10.814, "beta": 124.24}, "sites": [["Sr", "2a", 0, 0, 0], ["Sr", "4i", 0.3069, 0, 0.2963], ["Mg", "2c", 0, 0, 0.5], ["Mg", "4i", 0.1622, 0, 0.4272], ["Mg", "4i", 0.3196, 0, 0.9841], ["Mg", "4i", 0.49, 0, 0.7019], ["Ag", "4i", 0.1129, 0, 0.8267], ["Ag", "4i", 0.3374, 0, 0.7272]], "relaxed_in": "r²SCAN", "starting_structure": "a calculated one from the Alexandria database"}, "ground_state": {"method": "r²SCAN", "program": "dft", "energy_above_hull_meV_per_atom": 26, "magnetic_order": "none"}, "notes_on_the_results": {"notes": ["At Mg2, a coarser mesh of k-points changes the gradient by 6%.", "At Sr1, Sr2, Ag1 and Ag2, a coarser mesh of k-points may change the gradient by up to a quarter, or by 0.04 × 10²¹ V/m² where it is small.", "Where the asymmetry is near 1, Vzz's sign and axis say little."]}, "run_times": {"this_property": ["r²SCAN single point with electric field gradients, 2 runs (14 atoms): 16 s (288 k-points) and 34 s (576 k-points) on 16 vCPUs (AMD EPYC)."]}}